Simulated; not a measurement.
{"formula": "C18H12F4MnN2O6", "space_group": "P-1", "property": "surface energy and band edges", "of": {"face": "(-2 1 1)", "termination": "H (out of C4H), with HO (out of CHOF) at 0.59 Å, O at 0.77 Å, CF (out of CHF) at 2.06 Å, C2H4 at 2.43 Å, 4 C (out of C4H) at 2.60 Å and MnC4N2O2F2 at 2.84 Å beneath it as cut"}, "method": {"name": "r²SCAN+rVV10 on a slab", "program": "dft"}, "notes": ["The cut isn't flat, but goes round some atoms.", "The cut breaks only hydrogen bonds, 3.0 H···O (1.75 Å) per nm², for the two new faces together.", "The slab is bare and stoichiometric. A learned potential (PET-OMat) chose its cut and starting positions, from which r²SCAN+rVV10 relaxed it.", "The remaining notes are on the crystal's structure and ground state.", "Without a U, the gap in r²SCAN+rVV10 of a compound with moments on an open d shell can be several times too narrow.", "r²SCAN+rVV10 can choose the wrong magnetic order, or give one to a crystal that really has none."], "caution": "Some of these results are doubtful; see the notes after them.", "structure": {"cell": {"a": 6.893, "b": 7.869, "c": 8.135, "alpha": 93.4, "beta": 109.57, "gamma": 87.85}, "sites": [["N", "2i", 0.0023, 0.1905, 0.8024], ["H", "2i", 0.128, 0.7692, 0.6283], ["H", "2i", 0.1245, 0.3757, 0.9958], ["H", "2i", 0.1276, 0.5972, 0.8002], ["H", "2i", 0.1264, 0.9723, 0.412], ["H", "2i", 0.3428, 0.868, 0.9012], ["H", "2i", 0.3866, 0.9336, 0.0928], ["Mn", "1a", 0, 0, 0], ["C", "2i", 0.0009, 0.436, 0.5632], ["C", "2i", 0.0695, 0.7289, 0.4917], ["C", "2i", 0.0677, 0.8454, 0.3702], ["C", "2i", 0.0703, 0.3484, 0.8561], ["C", "2i", 0.0717, 0.4731, 0.7437], ["C", "2i", 0.3676, 0.1977, 0.267], ["C", "2i", 0.4343, 0.3548, 0.3871], ["C", "2i", 0.4616, 0.3518, 0.5635], ["C", "2i", 0.4738, 0.5056, 0.3254], ["O", "2i", 0.1779, 0.1673, 0.2147], ["O", "2i", 0.285, 0.8703, 0.9959], ["O", "2i", 0.5049, 0.1115, 0.2307], ["F", "2i", 0.4258, 0.2083, 0.6282], ["F", "2i", 0.4511, 0.5137, 0.1561]], "relaxed_in": "r²SCAN+rVV10", "starting_structure": "a measured one from the Crystallography Open Database", "slab": {"atoms": 172, "thickness_A": 12.4, "surface_cell": {"a": 11.6, "b": 11.65, "gamma": 97.0}}}, "values": {"surface_energy_J_per_m2": null, "ionisation_energy_eV": null, "electron_affinity_eV": null}, "ground_state": {"method": "r²SCAN+rVV10", "program": "dft", "energy_above_hull_meV_per_atom": 283, "magnetic_order": "ferromagnetic", "kind_of_order_is_decided_in_this_method": false}, "notes_on_the_results": {"notes": ["More than 3.5 Å below the face, neighbouring atoms move 0.5 Å against each other as the slab relaxes, so it may no longer be a piece of this crystal. So its figures are unreliable, and none is given as a value.", "The remaining notes are on the crystal's structure and ground state.", "Its volume ends 10% smaller than in the measured structure from which it began. The calculation leaves out thermal and zero-point expansion.", "The magnetic order is undecided, since the lowest states are too close to rank with confidence."], "on_the_method": {"known_error": "None applies, since it gives no value."}}, "run_times": {"this_property": ["The learned potential PET-OMat, first guess at the structure, which DFT may not use (43 atoms): 23 s on 4 vCPUs (AMD EPYC).", "The learned potential PET-OMat, screening and relaxations of candidate slabs, 5 runs: from 14 s (at most 96 atoms) to 12 min (at most 200 atoms, 10 faces) on 16 vCPUs, summing to 32 min.", "r²SCAN+rVV10 relaxation in a fixed cell, 5 runs (spin-polarised, cell with vacuum): from 3.6 min (172 atoms, 4 k-points, 12 steps) to 6.1 min (129 atoms, 4 k-points, 20 steps) on 16 vCPUs (AMD EPYC), summing to 26 min.", "r²SCAN+rVV10 single point, 12 runs (spin-polarised): from 7 s (43 atoms, 30 k-points) to 2.6 min (215 atoms, 6 k-points, cell with vacuum) on 16 vCPUs (AMD EPYC), summing to 13 min.", "r²SCAN+rVV10 single point with band energies, 3 runs (spin-polarised): from 14 s (43 atoms, 3×3×3 k-mesh, bands at 1 k-point) to 5.7 min (129 atoms, 9 k-points, bands at 20 k-points, cell with vacuum) on 16 vCPUs, summing to 11 min.", "HSE06 single point with band energies (43 atoms, 3×3×3 k-mesh, bands at 6 k-points, spin-polarised): 2.8 min on 16 vCPUs (AMD EPYC).", "HSE06 single point, 2 runs (4 k-points, spin-polarised, cell with vacuum): 2.2 min (86 atoms) and 3.1 min (129 atoms) on 16 vCPUs (AMD EPYC).", "Together these used 24 vCPU-hours.", "These runs were for 3 cuts of its faces together."]}}